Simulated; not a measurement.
{"formula": "Ba3Sr3Sb2As4", "space_group": "P-62m", "property": "orbital make-up of the electronic states", "method": {"name": "r²SCAN+rVV10, with Löwdin's projections of the states", "program": "our DFT code", "known_error": "In our tests on 61 crystals, our DFT code and VASP agreed within 0.05 eV on a centre and 1 point on a share nine times in ten, but another choice of orbitals often changes a share by 10 to 60% of itself, and typically moves a centre by 0.1 eV, or by 0.3 for an early metal's d and 0.7 for a metal's p."}, "notes": ["Our DFT code projects the states on free atoms' orbitals, made orthogonal by Löwdin's method, and our own script averages over energy, so counts and shares are approximate.", "A shell's centre is the mean energy of the middle 80% of its filled states, over all its element's atoms, and its marks are the means around their 10% and 90% points. Its count includes its share of the bonds, so a formally empty shell has one too.", "Energies are from the valence-band top, and states are counted down to −17 eV. A shell may have gaps between its marks, so its centre is a mean and needn't be a level. Weight in a distant band can pull a mark far out, and the centre too.", "The shares of the highest filled and the lowest empty state are means over any states that are degenerate with them. Those within 0.3 eV can differ, since a flatter band nearby can outweigh that state.", "The rest of the states lies in shells that aren't named, such as most elements' outer s, or in no orbital, as between the atoms. Most metals' empty p shells aren't projected on, so their neighbours' counts and shares take in part of that weight.", "The empty d shells of Ba and Sr are projected on for the shares, and not for the counts.", "The d shells of Ba and Sr are wide enough to take in part of the neighbours' states, so their weight in the filled states can be too high.", "These states are calculated without spin–orbit coupling, which would split Ba 5p and Sb 5p.", "The remaining notes are on the crystal's structure and ground state.", "With spin–orbit coupling a gap in r²SCAN+rVV10 is usually too narrow, so it needn't be nearer the real one than the gap without."], "caution": "The crystal's structure or ground state is in some doubt; see the notes after the results.", "values": {"filled_shells": {"Ba 5p": {"electrons_per_atom": 6.0, "centre_eV": -13.45, "lower_mark_eV": -13.6, "upper_mark_eV": -13.1}, "Sb 5s": {"electrons_per_atom": 1.8, "centre_eV": -8.49, "lower_mark_eV": -9.6, "upper_mark_eV": -6.5}, "Sb 5p": {"electrons_per_atom": 4.4, "centre_eV": -1.58, "lower_mark_eV": -3.7, "upper_mark_eV": -0.5}, "As 4s": {"electrons_per_atom": 1.8, "centre_eV": -9.85, "lower_mark_eV": -11.3, "upper_mark_eV": -8.2}, "As 4p": {"electrons_per_atom": 4.5, "centre_eV": -1.77, "lower_mark_eV": -3.7, "upper_mark_eV": -0.5}}, "shares_within_0.3_eV_of_the_valence_band_top_percent": {"As 4p": 39, "Sb 5p": 36, "Sr 4d": 12, "Ba 5d": 12, "the rest": 2}, "shares_within_0.3_eV_of_the_conduction_band_bottom_percent": {"Ba 5d": 39, "As 4p": 37, "As 4s": 10, "Sr 4d": 3, "Sb 5p": 2, "Sb 5s": 1, "the rest": 8}, "shares_of_the_highest_filled_state_percent": {"As 4p": 41, "Sb 5p": 38, "Ba 5d": 11, "Sr 4d": 9, "the rest": 1}, "shares_of_the_lowest_empty_state_percent": {"Ba 5d": 39, "As 4p": 33, "As 4s": 13, "Sr 4d": 2, "Sb 5p": 1, "Sb 5s": 1, "the rest": 11}}, "structure": {"cell": {"a": 8.626, "c": 6.579}, "sites": [["Ba", "3f", 0.3696, 0, 0], ["Sr", "3g", 0.6729, 0, 0.5], ["Sb", "2e", 0, 0, 0.2187], ["As", "4h", "1/3", "2/3", 0.307]], "relaxed_in": "r²SCAN+rVV10", "starting_structure": "a calculated one from the Open Quantum Materials Database"}, "ground_state": {"method": "r²SCAN+rVV10", "program": "our DFT code", "energy_above_hull_meV_per_atom": 14, "magnetic_order": "none"}, "notes_on_the_results": {"notes": ["The highest energy at which Ba 5p holds most of the states is −13.35 eV, and the next band begins 2.00 eV above that.", "The remaining notes are on the crystal's structure and ground state.", "In r²SCAN+rVV10, a gap as narrow as this crystal's is often half the real one, or less."]}, "run_times": {"this_property": ["Our DFT code, r²SCAN+rVV10 single point with density of states, 2 runs (12 atoms, 80 k-points, 576-point k-mesh for the density of states): 36 to 38 s each on 16 vCPUs (AMD EPYC).", "Of these, the runs added for the analysis of the shells (methods run: r²SCAN+rVV10) used 10 vCPU-minutes.", "Of these, the runs added for the analysis of the band edges (methods run: r²SCAN+rVV10) used 9.6 vCPU-minutes.", "A calculation may also rest on runs that weren't added for it."]}}